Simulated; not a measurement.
{"formula": "Ca5(BO3)3F", "space_group": "Cm", "property": "point defect", "of": {"defect": "S on F's site"}, "method": {"name": "HSE06 supercell at one k-point, with the atoms held where r²SCAN left them after a search in PBEsol, and corrected for its size", "program": "VASP 6.6.1, with our DFT code for the band gap and the permittivities, and pydefect 0.10.1 for the correction"}, "notes": ["Charges from +1 to −1 were calculated, in a supercell of 72 atoms whose images lie 9.7 Å apart. There, at one mean-value k-point, away from Γ, VASP relaxed nine defect structures with PBEsol, and then, with r²SCAN, the best at each charge that the defect held. A relaxation stops, often at its first step in the second functional, once it is predicted to gain under 4 meV more in the first or 8 meV in the second, and that gain is counted. One that runs out of steps may have up to 50 meV left. The size correction (after Kumagai and Oba) uses a static permittivity of 7.2 to 14.9 by axis.", "Only the nearest neighbours are listed, so longer bonds may be left out.", "The remaining notes are on the crystal's structure and ground state.", "The gap in r²SCAN is typically 20 to 30% too narrow, by our tests."], "caution": "Some of these results are doubtful; see the notes after them.", "structure": {"cell": {"a": 8.122, "b": 16.041, "c": 3.534, "beta": 100.77}, "sites": [["Ca", "2a", 0, 0, 0], ["Ca", "4b", 0.112, 0.3824, 0.2933], ["Ca", "4b", 0.235, 0.1783, 0.6357], ["B", "2a", 0.3542, 0, 0.6758], ["B", "4b", 0.4194, 0.304, 0.0495], ["O", "2a", 0.1822, 0, 0.5869], ["O", "4b", 0.0569, 0.1453, 0.06], ["O", "4b", 0.2639, 0.3272, 0.8476], ["O", "4b", 0.4321, 0.2282, 0.2368], ["O", "4b", 0.4413, 0.0742, 0.7212], ["F", "2a", 0.7952, 0, 0.3928]], "relaxed_in": "r²SCAN", "starting_structure": "a measured one from the Crystallography Open Database"}, "values": {"host_band_gap_eV": 6.04, "stable_charges": [1, -1], "further_charges_may_be_stable": true, "transition_levels": [{"charges": "+1/-1", "above_valence_band_eV": 1.73, "below_conduction_band_eV": 4.31}]}, "ground_state": {"method": "r²SCAN", "program": "our DFT code", "energy_above_hull_meV_per_atom": 4, "magnetic_order": "none"}, "notes_on_the_results": {"notes": ["VASP then ran HSE06 on three of the defect's structures and on the perfect cell, with the atoms held. Those are the states that were stable in r²SCAN or might become so, and the hybrid hasn't tested any other charge. The valence-band top is the perfect cell's highest level, moved by r²SCAN's step from its k-point to the true top, and the gap of 6.0 eV is HSE06's by our DFT code.", "As the Fermi level rises through the gap, the defect's charge goes from +1 to −1. (+1/−1) lies 1.73 eV above the valence-band top and 4.31 eV below the conduction-band bottom. It takes more than one electron at once, but there the charge 0 lies 0.08 eV higher, so near that a negative U isn't shown.", "Counting from the valence-band top, the study from r²SCAN's energies, in the same gap, has (+1/0) at 1.53 eV; (0/−1) at 1.72 eV.", "At a charge of −1, it has 4 Ca at 2.54 to 2.57 Å, where F had 4 Ca at 2.36 to 2.46 Å. At a charge of +1, it has 1 O at 1.75 Å and 2 Ca at 2.56 to 2.59 Å, where F had 4 Ca at 2.36 to 2.46 Å (of which 2 Ca are now 2.90 to 2.96 Å away), and lies 0.9 Å off the site.", "At a charge of +1 at least one starting structure didn't settle, or rearranged the whole cell, and is left out.", "HSE06 often makes so wide a gap too narrow, by a few tenths of an eV or, in the widest, by over 2 eV, so levels may lie further from one edge or both than is given, and one just inside the true gap may be missed."], "on_the_method": {"known_error": "Only two deep acceptors' levels were checked, which were 0.06 and 0.13 eV deeper than measured."}}, "run_times": {"this_property": ["Our DFT code, r²SCAN single point (18 atoms, 48 k-points): 20 s on 4 vCPUs (Intel Xeon).", "Our DFT code, HSE06 single point with band energies (18 atoms, 24 k-points, bands at 1 k-point): 33 s on 16 vCPUs (AMD EPYC).", "Our DFT code, r²SCAN single point with band energies (18 atoms, 81 k-points, bands at 4 k-points): 35 s on 4 vCPUs (Intel Xeon).", "Our DFT code, r²SCAN DFPT Γ-point phonons, permittivity and Born charges with their ground state (18 atoms, 48 k-points, further k-points of its own for the field's response): 5 s on one H100 GPU.", "pydefect, finite-size charge corrections, 10 runs: 2 to 4 s each on 4 vCPUs, summing to 23 s.", "Its runs, timed or not, include those on the perfect crystal, and the semilocal search for the defect's structures."]}}